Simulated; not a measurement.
{"what": "Modifying a surface, as before an etch: added I, on bare Si(100), with buckled dimers (p(2×2))", "coverage": "6 I atoms in the cell, which is 5.1 per nm², or 3/4 for each (1×1) cell of the unreconstructed face", "series": "The coverage changes, through 2, 4, 6, 8, 10, 12 and 16 in the cell.", "method": "Plane-wave PAW DFT in our DFT code, with a smooth cutoff centred on 570 eV, a Γ-centred 3×3 mesh, a dipole correction, and Gaussian smearing of 0.02 eV, extrapolated to zero. Slabs and gases were relaxed in r²SCAN+rVV10. RPBE, rev-vdW-DF2 and HSE06 are single points on the r²SCAN+rVV10 structures and lattice, and of those only rev-vdW-DF2 has dispersion. The cell keeps the untreated lattice, so a modified layer can be strained. Energies have no zero-point, thermal or spin–orbit terms, and none is a barrier. Each slab's energy had a search for lower electronic states, spin-polarised ones included (a lighter one in HSE06). Each gas is the lowest of a few shapes, in each functional's own lowest spin, which needn't be the measured ground state.", "starting_surface": "H₁₆Si₅₆, over 118.2 Å². The slab was cut from the bulk crystal, with 7 atomic layers and an H-capped back. The lowest 2 layers and their H are held. The p(2×2) buckling stands in for the real face's closely related c(4×2).", "search": "Basin hopping with short anneals, on the learned potentials PET-MAD-XS and PET-MAD-S (1.6), which have no spin, tried 4,693 structures, with the added atoms on the surface, in its bonds and beneath it. The lowest structures on like materials, at a lower coverage (repeated at other sites) and with other added elements were also tried here, first on a learned potential. The surface's own atoms could move, but none was added or lost. A structure didn't count if a molecule had come off, if two like added atoms had bonded, if one lay among the held atoms, or if it stood over 6 Å above the starting top. DFT calculated 16 of them and relaxed 6, with PET-MAD-S choosing the optimiser's steps. The lowest in this cell needn't be the real surface's form, nor one that it can reach.", "known_errors": "This kind's check against measurements passed for structures, and missed for energies and levels. In r²SCAN+rVV10, 25 bond lengths of adatoms on metals, Si and Ge were off by a mean 1.3% (0.03 Å), and the commonest site was right in all 30 layers, though for I on Ni(100) the lowest structure was a rebuilt one, and not the measured overlayer. It overbound H, O, Cl and I on metals by a mean 12% of the bond to the free atom (0.41 eV in 14 cases, against a mark of 8%), and by 28% in the four with a halogen. On those 14, rev-vdW-DF2 erred by 12% and RPBE by 5%. They take the lowest calculated coverage, which can be below the measured one. In r²SCAN+rVV10, eight changes of a work function, ionisation energy or electron affinity were off by a mean 38% (0.51 eV, against a mark of 25%), and 11 of 12 measured signs were right. The largest error was 87% (2.6 eV), for O on diamond, where the search found a rebuilt layer that the real surface needn't have. No binding energy was checked on a semiconductor. Against nine measured enthalpies of reactions among main-group gases, the bare electronic energies were off by a mean 2% (0.16 eV) in r²SCAN+rVV10, 8% in RPBE, 5% in rev-vdW-DF2 and 2% in HSE06. Against four of tungsten's fluorides, which also lack spin–orbit coupling, r²SCAN+rVV10 overbound by a mean 7% (0.9 eV). Removal energies haven't been checked against measurements, and aren't etch rates. They can jump by several eV between coverages, with how well the hole heals. Of about 1,600 whose remaining atoms another calculation also reached, a fifth were over 10% lower with the rest in its lowest known form. RPBE's removal energies can be far below the others'. In one test each on Si, TiN and HfO₂, relaxing the slabs in RPBE at its own volume raised them by 1, 5 and 19% (up to 0.65 eV), which closed under a fifth of that difference. A second search, twice as hard and from another seed, ended over 0.05 eV a cell above or below the first in 3 of 78 plain overlayers, and in 33 of 76 rebuilt layers. Those 33 differed by a median 3% of the mean reaction energy (0.04 eV), and four by over 10%. On the same structures and one k-point, VASP differed from our DFT code by a mean 0.7% in both 173 reaction energies (0.01 eV) and 100 removal energies (0.03 eV).", "lowest_structure_in_r²SCAN+rVV10": "The added atoms lie on the surface, and break none of its back bonds.", "reaction_energies_eV (negative is downhill)": [{"reaction": "1/2 I₂(g) → I(surface)", "mean_from_the_starting_surface": {"r²SCAN+rVV10": -1.99, "RPBE": -1.42, "rev-vdW-DF2": -1.81, "HSE06": -1.76}, "methods_on_its_sign": "they agree", "mean_from_4_to_6_in_the_cell": {"r²SCAN+rVV10": -1.88, "RPBE": -1.24, "rev-vdW-DF2": -1.7, "HSE06": -1.63}}, {"reaction": "I(g) → I(surface)", "mean_from_the_starting_surface": {"r²SCAN+rVV10": -3.03, "RPBE": -2.42, "rev-vdW-DF2": -2.93, "HSE06": -2.8}, "methods_on_its_sign": "they agree"}, {"reaction": "HI(g) → I(surface) + 1/2 H₂(g)", "mean_from_the_starting_surface": {"r²SCAN+rVV10": -1.94, "RPBE": -1.39, "rev-vdW-DF2": -1.8, "HSE06": -1.68}, "methods_on_its_sign": "they agree"}], "taking_off_an_atom": {"about": "The energy to take one atom of the surface into the gas, alone or with ligands from within 5 Å. PET-MAD-S ranked up to 12 unlike atoms that have enough within that reach, mostly with only their own and the nearest others, and DFT relaxed what the easiest of those left behind. That had no further search, so each value is an upper bound on its reaction's energy in this cell. A lone atom was taken from a modified site. Bonds and moves are net changes, since a like atom can drop into the hole. Only these products were tried.", "from_this_surface": [{"leaves_as": "SiI(g)", "its_unpaired_electrons_in_r²SCAN+rVV10": 1, "energy_eV": {"r²SCAN+rVV10": 5.68, "RPBE": 4.41, "rev-vdW-DF2": 5.21, "HSE06": 5.47}, "methods_on_the_sign": "they agree", "bonds_cut": {"Si–Si": 3}, "its_ligands": "It had 1 of its 1 ligand already.", "atoms_tried": 10, "largest_move_of_the_rest_Å": 1.81}, {"leaves_as": "SiI₂(g)", "its_unpaired_electrons_in_r²SCAN+rVV10": 0, "energy_eV": {"r²SCAN+rVV10": 5.45, "RPBE": 3.57, "rev-vdW-DF2": 4.74, "HSE06": 4.94}, "methods_on_the_sign": "they agree", "bonds_cut": {"Si–Si": 3, "Si–I": 1}, "its_ligands": "It had 1 of its 2 ligands, and took 1 from other atoms.", "atoms_tried": 8, "largest_move_of_the_rest_Å": 0.86}, {"leaves_as": "SiI₄(g)", "its_unpaired_electrons_in_r²SCAN+rVV10": 0, "energy_eV": {"r²SCAN+rVV10": 6.58, "RPBE": 4.32, "rev-vdW-DF2": 5.97, "HSE06": 5.78}, "methods_on_the_sign": "they agree", "bonds_cut": {"Si–Si": 3, "Si–I": 3}, "its_ligands": "It had 1 of its 4 ligands, and took 3 from other atoms.", "atoms_tried": 2, "largest_move_of_the_rest_Å": 0.62}], "from_the_starting_surface": [{"leaves_as": "Si(g)", "its_unpaired_electrons_in_r²SCAN+rVV10": 2, "energy_eV": {"r²SCAN+rVV10": 6.2, "RPBE": 5.56, "rev-vdW-DF2": 5.83, "HSE06": 6.2}, "methods_on_the_sign": "they agree", "bonds_cut": {"Si–Si": 3}, "atoms_tried": 4, "largest_move_of_the_rest_Å": 0.83}]}, "the_modified_layer": {"about": "All in r²SCAN+rVV10, as means over each group. For the surface's own atoms, two numbers are the values before and after the modification. Bonds are judged by distance. A back bond joins two of the starting surface's atoms, other than H and terminal groups, and counts as broken once it's 25% longer or another atom has gone into it. ICOHP (more negative for a stronger covalent bond, and not a bond energy) and the bond order ICOBI come from our DFT code's own, still provisional projection, and compare only between bonds of the same elements. Bader's charges are left out where their basins are in doubt. Löwdin's depend on the projection, and show only trends.", "added_atoms": [{"atoms": "6 I, bonded to 1 Si", "height_over_those_Å": 2.29, "Bader_charge_e": -0.53, "Löwdin_charge_e": -0.05, "I–Si": {"length_Å": 2.453, "ICOHP_eV": -5.55, "ICOBI": 0.97}}], "lowest_and_highest_added_atom_over_the_starting_top_Å": [1.98, 2.02], "mean_distance_to_the_nearest_like_added_atom_Å": {"I": 3.99}, "the_surface's_atoms": [{"atoms": "6 Si, bonded to 1 I of the added atoms", "rise_Å": 0.09, "Bader_charge_e": [-0.01, 0.47], "change_of_Löwdin_charge_e": 0.11, "back_bonds_an_atom": {"before": 3.0, "kept": 3.0}, "kept_back_bonds": {"to": "Si", "length_Å": [2.352, 2.377], "ICOHP_eV": [-5.59, -5.23], "ICOBI": [1.001, 0.88]}}], "broken_back_bonds_in_the_cell": 0}, "levels_eV": {"about": "The edges are the highest filled and lowest empty levels on the mesh, from the vacuum over the top face. The whole slab's are often states of its untreated back, so the upper half's take only levels with a third or more of their weight above about the starting slab's middle, and can jump by 1 eV or more as a level crosses that share. They are a thin slab's, which may be surface states, and aren't the bulk's ionisation energy or electron affinity.", "edges": {"r²SCAN+rVV10": {"before": {"whole_slab": [-5.34, -4.99], "upper_half": [-5.34, -4.99]}, "after": {"whole_slab": [-5.56, -4.56], "upper_half": [-5.56, -4.56]}}, "HSE06": {"before": {"whole_slab": [-5.5, -4.79], "upper_half": [-5.5, -4.79]}, "after": {"whole_slab": [-5.79, -4.41], "upper_half": [-5.79, -4.41]}}}, "rise_of_the_vacuum_level_over_the_held_atoms'_potential": {"r²SCAN+rVV10": 0.13, "RPBE": 0.12, "rev-vdW-DF2": 0.14, "HSE06": 0.2}}, "other_structures": {"others_that_r²SCAN+rVV10_relaxed_to_within_0.01_to_0.2_eV_a_cell": 0}, "structure": {"about": "Relaxed in r²SCAN+rVV10, in Cartesian Å, and without its 48 deepest atoms.", "cell": [[10.872, 0.0, 0.0], [0.0, 10.872, 0.0], [0.0, 0.0, 29.0]], "added": ["I 5.73 2.93 13.24", "I 10.66 7.86 13.24", "I 7.84 10.57 13.24", "I 3.02 5.75 13.24", "I 10.70 2.89 13.23", "I 2.94 10.64 13.20"], "others": ["Si 7.77 5.82 11.18", "Si 0.51 2.21 10.97", "Si 2.23 0.49 10.96", "Si 8.66 10.31 10.94", "Si 3.27 4.93 10.94", "Si 5.00 3.24 10.93", "Si 10.35 8.59 10.93", "Si 6.21 7.38 10.51", "Si 9.57 1.29 9.77", "Si 1.43 4.02 9.77", "Si 4.03 1.43 9.76", "Si 1.29 9.56 9.76", "Si 6.77 4.22 9.73", "Si 9.37 6.82 9.73", "Si 4.14 6.70 9.68", "Si 6.89 9.45 9.68", "Si 10.86 5.44 8.51", "Si 8.15 2.73 8.51", "Si 5.43 0.00 8.47", "Si 2.72 8.16 8.47", "Si 10.86 10.86 8.28", "Si 2.73 2.73 8.28", "Si 5.45 5.41 8.20", "Si 8.18 8.14 8.20"]}, "beyond_DFT": {"method": "The RPA is exact exchange and the random-phase approximation's correlation on PBEsol's orbitals, in our DFT code, as single points without spin on the r²SCAN+rVV10 structures, and rSE adds renormalised single excitations. The slabs have one shifted k-point, or 2×2 where that needed a large correction, and 10 Å or more of vacuum, and the response a cutoff of 200 eV, with our DFT code's own corrections for the mesh and that cutoff. A 2×2 mesh moved three such energies by at most 2%, and six with large corrections by 1 to 22% (about 0.02 eV at most). 400 eV moved three on Si(100) by about 1%. These values haven't been checked against measurements.", "k_mesh": "1×1", "reaction": "1/2 I₂(g) → I(surface)", "mean_from_the_starting_surface_eV": {"RPA": -1.88, "RPA+rSE": -1.93}}, "run_times": ["r²SCAN+rVV10 relaxation of the starting surface in our DFT code, with other functionals' single points (72 atoms): 426 s on 16 vCPUs (AMD EPYC).", "r²SCAN+rVV10 relaxations of a gas in our DFT code, with other functionals' single points, 8 runs (1 to 5 atoms): 29 to 745 s each on 8 vCPUs (AMD EPYC).", "r²SCAN+rVV10 relaxations with the treatment undone, in our DFT code (72 atoms): 481 s on 16 vCPUs (AMD EPYC 9755).", "r²SCAN+rVV10 relaxations of the surfaces that products leave behind, in our DFT code, with other functionals' single points, 3 runs (71 to 76 atoms): 1,084 to 8,177 s each on 16 vCPUs (AMD EPYC, Intel Xeon).", "HSE06 single points in our DFT code, from r²SCAN+rVV10's states (71 atoms): 52 s on one H200.", "basin hopping on the learned potentials PET-MAD-XS and PET-MAD-S (1.6), 2 runs (78 atoms): 706 to 959 s each on 16 vCPUs (AMD EPYC).", "r²SCAN+rVV10 relaxations of a coverage's candidates in our DFT code, with other functionals' single points (78 atoms): 2,196 s on 16 vCPUs (Intel Xeon).", "relaxations with a learned potential, and not DFT, 3 runs (78 atoms): 1 s each on one shared H100.", "HSE06 single points in our DFT code, from r²SCAN+rVV10's states (75 atoms): 112 s on one H100.", "the RPA on PBEsol's orbitals, in our DFT code, 2 runs (2 to 78 atoms): 19 to 42 s each on one H100.", "the RPA on PBEsol's orbitals, in our DFT code (72 atoms): 31 s on one H200."]}